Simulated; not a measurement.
{"material": "amorphous Ti₃₇La₃₆Hf₂₇ oxide", "nominal_atomic_percent": {"Hf": 9.57, "La": 12.77, "O": 64.54, "Ti": 13.12}, "how_its_cells_were_made": "The learned potential PET-MAD-S 1.6 cooled 6 melts of about 99 atoms (starting temperature 4100 to 4500 K) at 90 to 99 K/ps, with its pressure corrected to DFT's, to 45% of their starting temperature, and then to 300 K in a few ps. VASP, in r²SCAN+rVV10 without spin, then relaxed each glass's atoms and volume at 0 K. Springs kept the hot anions from pairing. So fast a quench leaves more disorder than a real glass has, and the composition may really crystallise or unmix.", "cell": "Number 6 of 6. One cell's values scatter about the glass's.", "atoms_in_the_cell": {"Hf": 9, "La": 12, "O": 62, "Ti": 13}, "structure": {"method": "A learned potential's quench, last relaxed in r²SCAN+rVV10 by our DFT code.", "cubic_cell_side_angstrom": 10.903, "positions_angstrom": {"Hf": [[2.16, 2.49, 0.57], [3.93, 10.82, 6.6], [3.1, 2.78, 7.85], [4.01, 3.61, 2.98], [0.48, 1.76, 6.12], [9.54, 9.81, 9.03], [5.06, 0.37, 1.05], [3.18, 7.28, 3.5], [1.66, 5.23, 5.32]], "La": [[7.12, 2.3, 2.48], [1.89, 5.77, 0.15], [6.51, 8.01, 8.71], [9.22, 10.32, 3.73], [10.6, 3.44, 2.92], [10.27, 2.86, 9.4], [2.56, 0.18, 3.29], [6.73, 1.32, 9.0], [3.46, 7.19, 7.6], [2.14, 10.29, 9.63], [5.24, 4.36, 10.48], [6.81, 5.93, 3.3]], "O": [[8.41, 6.81, 7.33], [8.85, 5.46, 2.01], [7.17, 9.36, 4.77], [0.39, 10.77, 2.05], [6.58, 10.82, 2.43], [4.43, 10.27, 4.59], [3.57, 6.74, 1.61], [5.37, 9.25, 6.93], [0.15, 7.03, 1.05], [2.42, 9.45, 7.18], [3.64, 0.86, 8.44], [2.09, 2.47, 2.66], [6.75, 5.71, 9.2], [7.52, 1.05, 5.09], [7.14, 8.27, 2.4], [4.12, 8.85, 9.45], [9.33, 1.93, 1.51], [8.79, 10.2, 1.29], [2.94, 5.22, 3.76], [10.21, 8.48, 2.82], [4.52, 9.41, 1.85], [0.38, 5.69, 3.58], [5.71, 0.87, 6.81], [5.81, 4.23, 2.04], [1.96, 8.76, 2.9], [9.98, 8.91, 5.65], [5.43, 6.19, 6.81], [7.88, 10.08, 7.71], [8.76, 6.69, 4.31], [5.09, 3.41, 8.03], [3.96, 6.35, 9.93], [9.09, 0.71, 9.8], [7.86, 3.34, 9.25], [10.84, 6.08, 6.35], [3.11, 0.62, 0.64], [8.28, 3.62, 4.02], [5.26, 4.08, 4.64], [5.86, 2.04, 0.16], [2.74, 1.5, 6.04], [3.16, 4.56, 6.62], [10.83, 9.68, 10.61], [0.9, 10.75, 5.15], [1.48, 6.15, 8.66], [3.4, 4.08, 1.14], [0.6, 3.8, 0.6], [9.72, 5.18, 8.95], [6.31, 10.34, 10.59], [8.34, 8.59, 10.08], [0.72, 1.3, 10.58], [1.09, 2.73, 7.82], [2.36, 7.18, 5.44], [5.07, 7.59, 3.93], [0.86, 3.43, 5.09], [6.02, 7.73, 0.16], [0.08, 10.88, 7.66], [4.66, 1.7, 2.68], [9.55, 2.4, 6.99], [7.31, 4.04, 6.6], [9.96, 1.66, 4.56], [10.74, 8.34, 8.1], [2.93, 3.33, 9.77], [2.2, 8.51, 0.28]], "Ti": [[5.36, 4.46, 6.45], [7.93, 4.86, 8.24], [9.37, 7.2, 5.86], [0.64, 9.6, 6.52], [7.35, 9.15, 0.76], [10.13, 0.47, 0.69], [0.7, 8.81, 1.44], [5.76, 9.31, 3.42], [8.43, 2.54, 5.51], [4.2, 7.91, 0.18], [10.74, 6.48, 8.18], [6.77, 10.35, 6.26], [10.04, 6.63, 2.63]]}}, "density": {"method": "The volume that VASP's r²SCAN+rVV10 gave after the learned potential's quench.", "known_error": "It was 4% from the measured density (root mean square) in 45 oxide glasses and dense films.", "g_per_cm3": 6.26}, "thermal_conductivity": {"method": "Calculated by the harmonic theory of Allen and Feldman, in r²SCAN+rVV10 without spin, by our plane-wave PAW DFT code. That relaxed the cell's atoms again at its volume, to 0.003 eV/Å, and found its force constants by perturbation theory, at 500 eV and Γ. They were interpolated to 4×4×4 wavevectors, with the long-ranged forces of the Born charges. A mode's diffusivity sums its couplings to the others by the heat flux, and we gave that sum's delta function a Gaussian's standard deviation of 1.1 meV, which is four spacings of the lower half of the modes. The modes have Bose–Einstein statistics, and the structure is frozen at every temperature. Anharmonicity, the long free paths of sound waves, any electrons' heat and a film's interfaces are left out.", "known_error": "It usually reads low, and it failed its check on films. For about 55 bulk oxide glasses at room temperature, it gave a median 0.8 of the measured value, and 0.65 to 1.1 for eight in ten. About a quarter of those were measured as diffusivities, which we multiplied by our own heat capacities. For 19 oxide and nitride films the median was 0.8 too, but that range was 0.5 to 1.6, and it predicted the changes between one laboratory's films no better than assuming none. In–Zn and In–Ga–Zn oxides read 0.45 to 0.75, and no oxide of Hf or Zr could be checked. Other temperatures are nearly unchecked, and the cold values can be much lower still, as Si₃N₄'s was at 100 K.", "at_300_k_w_per_m_k": 0.788, "along_x_y_and_z_at_300_k_w_per_m_k": [0.882, 0.741, 0.742], "by_temperature_w_per_m_k": {"100 K": 0.389, "150 K": 0.538, "200 K": 0.65, "250 K": 0.73, "300 K": 0.788, "400 K": 0.861, "500 K": 0.901, "600 K": 0.925}}, "dielectric_response": {"method": "Perturbation theory in r²SCAN+rVV10 by our DFT code, on a shifted 2×2×2 mesh, with the ions' part from the harmonic modes at Γ. One soft mode can dominate that part in a cell.", "known_error": "These weren't themselves checked against measurements. In 356 oxide cells both constants were a median 2% above those of a method in VASP, whose static constant erred by about 25% against measured oxides. That one was 1.6 to 1.8 times too high for five of nine films with much La or Zr, and only 0.4 to 0.6 of the four highest measured constants, those of Nb₂O₅, SrTa₂O₆, LaLuO₃ and a bismuth borate.", "electronic_dielectric_constant": 4.55, "static_dielectric_constant": 25.9, "mean_born_charges_e": {"Hf": 5.05, "La": 4.35, "O": -2.55, "Ti": 4.66}}, "run_times": ["r²SCAN+rVV10 relaxation, perturbation theory with a field and Allen–Feldman sums in our DFT code (96 atoms): 756 s on 16 vCPUs (AMD EPYC)."]}